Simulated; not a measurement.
{"formula": "C6Cl10", "space_group": "P2_1/c", "property": "electric field gradients and quadrupole couplings", "method": {"name": "r²SCAN+rVV10", "program": "dft", "known_error": "In our tests on 74 crystals, 83 quadrupole couplings of various elements lay typically 10% from the measured ones, and within 25% four times in five, though small ones can be far off."}, "notes": ["The gradients are for atoms at rest. Vzz is the tensor's principal value of largest size. A coupling is the size of eQVzz/h, for the isotope's tabulated quadrupole moment Q (Stone, IAEA, INDC(NDS)-0833, 2021). A site's number counts its element's sites in the structure's order.", "The remaining notes are on the crystal's structure and ground state.", "In a crystal of molecules, the gap in r²SCAN+rVV10 was typically 35 to 45% narrower than by G₀W₀ in our tests."], "structure": {"cell": {"a": 12.722, "b": 6.598, "c": 15.283, "beta": 94.29}, "sites": [["C", "4e", 0.103, 0.1475, 0.1561], ["C", "4e", 0.2032, 0.1804, 0.1354], ["C", "4e", 0.2407, 0.2115, 0.5548], ["C", "4e", 0.259, 0.5262, 0.0699], ["C", "4e", 0.3294, 0.5858, 0.2311], ["C", "4e", 0.3429, 0.5738, 0.1442], ["Cl", "4e", 0.01, 0.7127, 0.4042], ["Cl", "4e", 0.0775, 0.0286, 0.252], ["Cl", "4e", 0.1348, 0.6384, 0.0902], ["Cl", "4e", 0.1527, 0.2485, 0.46], ["Cl", "4e", 0.2156, 0.5472, 0.2806], ["Cl", "4e", 0.2947, 0.637, 0.9696], ["Cl", "4e", 0.3021, 0.0951, 0.2095], ["Cl", "4e", 0.3641, 0.1821, 0.0272], ["Cl", "4e", 0.4324, 0.6436, 0.3055], ["Cl", "4e", 0.4681, 0.6168, 0.1127]], "relaxed_in": "r²SCAN+rVV10", "starting_structure": "a measured one from the Crystallography Open Database"}, "values": {"sites": {"C1": {"Vzz_1e21_V_per_m2": 2.77, "asymmetry": 0.1}, "C2": {"Vzz_1e21_V_per_m2": 2.93, "asymmetry": 0.18}, "C3": {"Vzz_1e21_V_per_m2": -2.55, "asymmetry": 0.66}, "C4": {"Vzz_1e21_V_per_m2": -2.58, "asymmetry": 0.66}, "C5": {"Vzz_1e21_V_per_m2": 2.79, "asymmetry": 0.1}, "C6": {"Vzz_1e21_V_per_m2": 2.88, "asymmetry": 0.22}, "Cl1": {"Vzz_1e21_V_per_m2": 38.8, "asymmetry": 0.2, "Vzz_axis": "towards a neighbouring C", "isotope": "35Cl", "quadrupole_coupling_size_MHz": 76.7, "highest_NQR_line_MHz": 38.6}, "Cl2": {"Vzz_1e21_V_per_m2": 38.0, "asymmetry": 0.22, "Vzz_axis": "towards a neighbouring C", "isotope": "35Cl", "quadrupole_coupling_size_MHz": 75.1, "highest_NQR_line_MHz": 37.9}, "Cl3": {"Vzz_1e21_V_per_m2": 40.0, "asymmetry": 0.05, "Vzz_axis": "towards a neighbouring C", "isotope": "35Cl", "quadrupole_coupling_size_MHz": 79.1, "highest_NQR_line_MHz": 39.6}, "Cl4": {"Vzz_1e21_V_per_m2": 40.8, "asymmetry": 0.06, "Vzz_axis": "towards a neighbouring C", "isotope": "35Cl", "quadrupole_coupling_size_MHz": 80.6, "highest_NQR_line_MHz": 40.3}, "Cl5": {"Vzz_1e21_V_per_m2": 38.8, "asymmetry": 0.17, "Vzz_axis": "towards a neighbouring C", "isotope": "35Cl", "quadrupole_coupling_size_MHz": 76.7, "highest_NQR_line_MHz": 38.5}, "Cl6": {"Vzz_1e21_V_per_m2": 41.1, "asymmetry": 0.06, "Vzz_axis": "towards a neighbouring C", "isotope": "35Cl", "quadrupole_coupling_size_MHz": 81.3, "highest_NQR_line_MHz": 40.7}, "Cl7": {"Vzz_1e21_V_per_m2": 39.3, "asymmetry": 0.16, "Vzz_axis": "towards a neighbouring C", "isotope": "35Cl", "quadrupole_coupling_size_MHz": 77.7, "highest_NQR_line_MHz": 39.0}, "Cl8": {"Vzz_1e21_V_per_m2": 40.5, "asymmetry": 0.03, "Vzz_axis": "towards a neighbouring C", "isotope": "35Cl", "quadrupole_coupling_size_MHz": 80.1, "highest_NQR_line_MHz": 40.0}, "Cl9": {"Vzz_1e21_V_per_m2": 38.1, "asymmetry": 0.21, "Vzz_axis": "towards a neighbouring C", "isotope": "35Cl", "quadrupole_coupling_size_MHz": 75.2, "highest_NQR_line_MHz": 37.9}, "Cl10": {"Vzz_1e21_V_per_m2": 39.5, "asymmetry": 0.16, "Vzz_axis": "towards a neighbouring C", "isotope": "35Cl", "quadrupole_coupling_size_MHz": 78.0, "highest_NQR_line_MHz": 39.2}}}, "ground_state": {"method": "r²SCAN+rVV10", "program": "dft", "energy_above_hull_meV_per_atom": 161, "magnetic_order": "none"}, "notes_on_the_results": {"notes": ["By Löwdin's projections, Cl4's p orbital along the axis of Vzz holds 1.23 electrons, and the two across it 1.94 each on average; Cl6's p orbital along the axis of Vzz holds 1.22 electrons, and the two across it 1.95 each on average; Cl8's p orbital along the axis of Vzz holds 1.23 electrons, and the two across it 1.95 each on average. These counts move charge from anions to cations, so they compare only between sites with like neighbours, and to about 0.03 electron. In our tests such counts followed large changes of a gradient, but not always those of about 10%."]}, "run_times": {"this_property": ["r²SCAN+rVV10 single point with electric field gradients (64 atoms, 36 k-points): 56 s on 16 vCPUs (Intel Xeon).", "r²SCAN+rVV10 single point (64 atoms, 36 k-points): 2.1 min on 16 vCPUs (Intel Xeon).", "Together these used 48 vCPU-minutes."]}}